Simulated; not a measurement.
{"formula": "ZnIn4", "space_group": "I4/mmm", "property": "Bader charges", "method": {"name": "r²SCAN, with Bader's analysis of the density", "program": "our DFT code", "known_error": "In our tests on over 100 crystals, our DFT code's and VASP's mean charges of an element differed by 0.01 e in the median, and by about 0.3 e at most, in perchlorates, where our DFT code's match a calculation with all the electrons."}, "notes": ["A Bader charge is not an oxidation state: in a salt it's usually smaller, and in an alloy it also counts how the atoms share the space.", "Our own script averages the atoms' charges, and gives any maximum of the density on a bond between two like atoms of a non-metal or metalloid to those atoms.", "Electrons between the atoms, as in an electride, count as an atom's unless the density has a maximum there."], "values": {"mean_charges_e": {"Zn": -0.09, "In": 0.02}, "mean_basin_volumes_Å3": {"Zn": 18.2, "In": 25.3}}, "structure": {"cell": {"a": 3.242, "c": 22.743}, "sites": [["Zn", "2a", 0, 0, 0], ["In", "4e", 0, 0, 0.1947], ["In", "4e", 0, 0, 0.4152]], "relaxed_in": "r²SCAN", "starting_structure": "a calculated one from the Alexandria database"}, "ground_state": {"method": "r²SCAN", "program": "our DFT code", "energy_above_hull_meV_per_atom": 71, "magnetic_order": "none"}, "notes_on_the_results": {"notes": ["The remaining notes are on the crystal's structure and ground state.", "The crystal's relaxation began in space group Fmmm with 5 atoms in the primitive cell, and ended within 0.03 Å of the higher symmetry of space group I4/mmm."]}, "run_times": {"this_property": ["Our DFT code, r²SCAN single point with Bader charges (5 atoms, 675 k-points): 14 s on 4 vCPUs (AMD EPYC)."]}}